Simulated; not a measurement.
{"formula": "CaHf2Zn9", "space_group": "R-3m", "property": "orbital make-up of the electronic states", "method": {"name": "r²SCAN, with Löwdin's projections of the states", "program": "our DFT code", "known_error": "In our tests on 61 crystals, our DFT code and VASP agreed within 0.05 eV on a centre and 1 point on a share nine times in ten, but another choice of orbitals often changes a share by 10 to 60% of itself, and typically moves a centre by 0.1 eV, or by 0.3 for an early metal's d and 0.7 for a metal's p."}, "notes": ["Our DFT code projects the states on free atoms' orbitals, made orthogonal by Löwdin's method, and our own script averages over energy, so counts and shares are approximate.", "A shell's centre is the mean energy of the middle 80% of its filled states, over all its element's atoms, and its marks are the means around their 10% and 90% points. Its count includes its share of the bonds, so a formally empty shell has one too.", "In our tests against measurement (in arXiv:1505.05245 and arXiv:2007.11150), r²SCAN put the d states of Zn and Cd 1.6 to 3.2 eV too high.", "Energies are from the Fermi level, and states are counted down to −17 eV. A shell may have gaps between its marks, so its centre is a mean and needn't be a level. Weight in a distant band can pull a mark far out, and the centre too.", "Densities of states are of both spins, and are converged to about 5%, except beside narrow peaks and in dips. Those at the Fermi level are averaged over about 0.1 eV, so beside a steep edge they take in its tail.", "The rest of the states lies in shells that aren't named, such as most elements' outer s, or in no orbital, as between the atoms. Most metals' empty p shells aren't projected on, so their neighbours' counts and shares take in part of that weight.", "The empty d shell of Ca is projected on for the shares, and not for the counts.", "The d shell of Ca is wide enough to take in part of the neighbours' states, so its weight at the Fermi level can be too high.", "These states are calculated without spin–orbit coupling, which would split Hf 5d.", "The remaining notes are on the crystal's structure and ground state.", "r²SCAN can give a metal moments that are too large, or that the real one lacks, and can choose the wrong order."], "values": {"filled_shells": {"Hf 5d": {"electrons_per_atom": 3.7, "centre_eV": -1.78, "lower_mark_eV": -5.9, "upper_mark_eV": -0.3}, "Zn 3d": {"electrons_per_atom": 10.0, "centre_eV": -7.53, "lower_mark_eV": -8.1, "upper_mark_eV": -7.0}}, "states_at_the_fermi_level_per_eV_per_atom": 0.43, "mean_states_per_eV_per_atom_in_ranges_from_the_fermi_level": {"−1.5 to 0 eV": 0.5, "−0.3 to 0 eV": 0.43, "0 to 0.3 eV": 0.46, "0 to 1.5 eV": 0.33}, "shares_at_the_fermi_level_percent": {"Hf 5d": 50, "Ca 3d": 10, "Zn 3d": 2, "the rest": 38}, "states_at_the_fermi_level_per_eV_per_atom_of_its_element": {"Ca 3d": 0.54, "Hf 5d": 1.29, "Zn 3d": 0.012}}, "structure": {"cell": {"a": 5.225, "c": 25.005}, "sites": [["Ca", "3a", 0, 0, 0], ["Hf", "6c", 0, 0, 0.1457], ["Zn", "3b", 0, 0, 0.5], ["Zn", "6c", 0, 0, 0.3352], ["Zn", "18h", 0.1631, 0.8369, 0.2479]], "relaxed_in": "r²SCAN", "starting_structure": "a calculated one from the Alexandria database"}, "ground_state": {"method": "r²SCAN", "program": "our DFT code", "energy_above_hull_meV_per_atom": 7, "magnetic_order": "ferromagnetic"}, "notes_on_the_results": {"notes": ["Within 1.5 eV of the Fermi level the density of states, per eV and atom and averaged over about 0.1 eV, is highest (0.62) at −0.60 eV. It stays above half of that from −2.23 to +0.78 eV, which reaches beyond those 1.5 eV. Within 1.5 eV of the Fermi level it is lowest (0.16) at the upper end of that range."]}, "run_times": {"this_property": ["Our DFT code, r²SCAN single point with density of states, 4 runs (12 atoms, 15×15×15 k-mesh for the density of states, spin-polarised): from 85 s (8×8×8 k-mesh) to 3.5 min (12×12×12 k-mesh) on 16 vCPUs (AMD EPYC), summing to 9.8 min.", "Of these, the runs added for the analysis of the shells (methods run: r²SCAN) used 78 vCPU-minutes.", "Of these, the runs added for the analysis of the Fermi level (methods run: r²SCAN) used 79 vCPU-minutes.", "A calculation may also rest on runs that weren't added for it."]}}